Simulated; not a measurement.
{"formula": "AgMnTeO6", "space_group": "P-31c", "property": "magnetocrystalline anisotropy and orbital moments", "method": {"name": "r²SCAN with spin–orbit coupling, by second variation with a local stand-in for r²SCAN's exchange–correlation kernel in the spins' response", "program": "dft", "known_error": "On 20 ferromagnetic metals in our tests, given their measured structures and orders, it had the measured easy direction for 15 and the anisotropy constant within a factor of two for 10, but another order can reverse its sign."}, "notes": ["The finest k-mesh has 2,048 points, with 122 empty bands and a smearing of 0.1 eV.", "In the calculated order, spins are opposed in all of the Ag–Mn pairs at 3.77 Å and in none of the Ag–Ag pairs at 4.77 Å. The real crystal's pattern can be another.", "The remaining notes are on the crystal's structure and ground state.", "Without a U, r²SCAN can turn an insulating oxide or halide with moments into a metal.", "r²SCAN can give a metal moments that are too large, or that the real one lacks, and can choose the wrong order."], "structure": {"cell": {"a": 5.056, "c": 9.537}, "sites": [["Ag", "2b", 0, 0, 0], ["Mn", "2c", "1/3", "2/3", 0.25], ["Te", "2d", "2/3", "1/3", 0.25], ["O", "12i", 0.0061, 0.3739, 0.14]], "relaxed_in": "r²SCAN", "starting_structure": "a calculated one from the Alexandria database"}, "values": {"anisotropy_constant_MJ_per_m3": null}, "ground_state": {"method": "r²SCAN", "program": "dft", "energy_above_hull_meV_per_atom": 6, "magnetic_order": "ferrimagnetic"}, "notes_on_the_results": {"notes": ["None of the figures below is given as a value, since it is an oxide or a halide that comes out as a metal, which is often false and then spoils the anisotropy.", "Spin–orbit coupling is added to the collinear state by second variation. In r²SCAN the spin moments within atomic spheres are Ag −0.46, Mn 2.45, O −0.06 μB. The net spin moment gives μ₀M = 0.22 T. The magnetic atoms are taken to be those of Ag and Mn.", "The easy axis comes out as c. Spins at right angles to it, along [1 −1 0], cost 0.149 meV per magnetic atom more, so K = 0.45 MJ/m³, to within about 0.04 from the k-points and their smearing.", "Orbital moments within atomic spheres, in second variation, with the spins along c and then along [1 −1 0], and positive where parallel to the atom's spin: Ag 0.088 and 0.093; Mn −0.018 and −0.015; O −0.002 and −0.002 μB."]}, "run_times": {"this_property": ["r²SCAN single point with force-theorem magnetic anisotropy, 2 runs (18 atoms, 256 k-points, spin-polarised): 42 s and 2.3 min (2,048-point k-mesh for the non-self-consistent bands) on 16 vCPUs (AMD EPYC).", "pymatgen, Ewald sums of magnetic dipoles: 1 s on 4 vCPUs (AMD EPYC).", "Together these used 48 vCPU-minutes."]}}